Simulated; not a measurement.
{"formula": "AgRuTaO6", "space_group": "P312", "property": "band gap", "method": {"name": "HSE06, without phonons or spin–orbit coupling", "program": "The DFT code, with its own PAW data", "known_error": "In our one test on a magnet of a 4d or 5d metal HSE06's gap was about 2 eV wider than the measured one, and in 44 magnetic insulators of 3d metals it missed by 0.7 eV on average."}, "notes": ["HSE06 with spin–orbit coupling isn't set up here for magnets.", "Spin–orbit coupling, which is left out, may change this gap.", "The remaining notes are on the crystal's structure and ground state.", "Without a U, r²SCAN can turn an insulating oxide or halide with moments into a metal.", "The magnetic orders were compared without spin–orbit coupling, which is strong on Ru, and can change which is lowest.", "r²SCAN can give a metal moments that are too large, or that the real one lacks, and can choose the wrong order."], "caution": "Some of these results are doubtful; see the notes after them.", "values": {"band_gap_eV": 0.28, "gap_type": null, "least_direct_gap_eV": null, "band_gap_with_spin_orbit_eV": null}, "structure": {"cell": {"a": 5.18, "c": 4.737}, "sites": [["Ag", "1a", 0, 0, 0], ["Ru", "1d", "1/3", "2/3", 0.5], ["Ta", "1f", "2/3", "1/3", 0.5], ["O", "6l", 0.0065, 0.3716, 0.2741]], "relaxed_in": "r²SCAN", "starting_structure": "a calculated one from the Alexandria database"}, "ground_state": {"method": "r²SCAN", "program": "dft", "energy_above_hull_meV_per_atom": 74, "band_gap_eV": 0.0, "band_gap_with_spin_orbit_eV": 0.0, "magnetic_order": "ferromagnetic"}, "notes_on_the_results": {"notes": ["By itself the majority spin has a gap of 0.28 eV, and the minority spin one of 1.68.", "The band edges were sought over the whole zone, but the least direct gap wasn't.", "HSE06's state is the lowest that the DFT code found in a search among other orbitals, spin states and valences, in the ground state's cell and magnetic order.", "It lies 9.6 meV per atom below the state that HSE06 reaches without a search, which has no gap.", "Its electrons have less symmetry than the structure, which wasn't relaxed in that state.", "A distortion would probably widen the gap.", "The search can miss a lower state, and doesn't try orders of the charges or orbitals that need a larger cell.", "The gap is from a k-mesh of 150 points, and changes by under 1% on one of 392.", "HSE06 can hold up moments and open a false gap in a compound of a 4d or 5d metal that is really a metal, as many ruthenates and molybdates are.", "The remaining notes are on the crystal's structure and ground state.", "The Ru ions lie on a symmetry axis and, by a rough count from the net moment, may have their d level partly filled, and no run started from a Jahn–Teller distortion that alternates from ion to ion. So r²SCAN could have missed a gap that needs such a distortion, or an order of the orbitals or charges."]}, "run_times": {"this_property": ["HSE06 single point (9 atoms, 150 k-points, spin-polarised): 95 s on 16 vCPUs (Intel Xeon).", "HSE06 search for a lower state of the electrons (9 atoms, 150 k-points, spin-polarised): 18 min on 16 vCPUs (Intel Xeon).", "HSE06 single point with a search for the band edges (9 atoms, 150 k-points, spin-polarised): 97 s on 16 vCPUs (Intel Xeon).", "HSE06 single point with a search for the band edges, on a denser k-mesh (9 atoms, 392 k-points, spin-polarised): 5.0 min on 16 vCPUs (Intel Xeon).", "Together these used 7.1 vCPU-hours."]}}